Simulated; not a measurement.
{"formula": "Ca3(PO4)2", "space_group": "R-3m", "property": "point defect", "of": {"defect": "Mg on Ca's site", "site": ["Ca", "3a", 0, 0, 0]}, "method": {"name": "r²SCAN supercell at one k-point, searched from several starting structures in PBEsol, relaxed in VASP, given its energies by single points in our DFT code, corrected for its size, and set against HSE06's band edges", "program": "VASP 6.6.1 for the supercells' structures, with our DFT code for their energies, our DFT code for the band edges and the permittivity, and pydefect 0.10.1 for the correction", "known_error": "This sort of defect wasn't checked systematically, but donors' levels deeper than 0.1 eV were 0.4 eV from measured ones on average, and anion vacancies' 0.6 eV; formation energies were 0.5 eV off for Schottky and Frenkel pairs, nearly all in halides, and a like calculation of neutral oxygen vacancies was 0.8 eV off. All those tests but the oxygen vacancies' had VASP's energies for the supercells, and not our DFT code's. The cells weren't relaxed again in our DFT code, which would usually change the energies only slightly. A capture's relaxation and emission peak are more sensitive to that."}, "notes": ["The remaining notes are on the crystal's structure and ground state.", "The measured crystal that matches it was made under high pressure, and may be only metastable at normal pressure.", "A real form can lie above another if it is made at high pressure or temperature. DFT can also misrank two forms, as r²SCAN puts rutile above anatase, and hcp Co above bcc.", "The gap in r²SCAN is typically 20 to 30% too narrow, by our tests."], "caution": "Some of these results are doubtful; see the notes after them.", "values": {"host_band_gap_eV": 7.48, "stable_charges": [0, -4], "transition_levels": [{"charges": "0/-4", "above_valence_band_eV": 6.52, "below_conduction_band_eV": 0.97}], "formation_energy_with_fermi_level_at_valence_band_top_eV": {"0": 1.07, "-3": 20.96, "-4": null}, "formation_energy_with_fermi_level_in_mid_gap_eV": 1.07, "growth_for_these_energies": {"favours_the_defect": "most", "chemical_potentials_from_elements_at_0_K_eV": {"Mg": -5.38, "Ca": -6.47}, "in_equilibrium_with": ["solid Ca₃Mg₃(PO₄)₄ from the Materials Project"]}}, "structure": {"cell": {"a": 5.245, "c": 18.638}, "sites": [["Ca", "3a", 0, 0, 0], ["Ca", "6c", 0, 0, 0.2032], ["P", "6c", 0, 0, 0.4051], ["O", "6c", 0, 0, 0.3233], ["O", "18h", 0.1602, 0.8398, 0.567]], "relaxed_in": "r²SCAN", "starting_structure": "a measured one from the Crystallography Open Database"}, "ground_state": {"method": "r²SCAN", "program": "our DFT code", "energy_above_hull_meV_per_atom": 15, "magnetic_order": "none"}, "notes_on_the_results": {"notes": ["Charges from +2 to −4 were calculated, in a supercell of 78 atoms whose images lie 10.1 Å apart. There, at one mean-value k-point, away from Γ, VASP relaxed 25 defect structures with PBEsol, and then, with r²SCAN, the best at each charge that the defect held. A relaxation stops, often at its first step in the second functional, once it is predicted to gain under 4 meV more in the first or 8 meV in the second, and that gain is counted. One that runs out of steps may have up to 50 meV left. The size correction (after Kumagai and Oba) uses a static permittivity of 9 to 35 by axis. Of two sites it is on the one that is lowest at a charge of 0, by 0.10 eV in PBEsol. Its other charges were started only there, and on another site its levels may differ.", "Aligned by the mean electrostatic potential, HSE06's valence-band top lies 0.82 eV below r²SCAN's, and its conduction-band bottom 0.34 eV above r²SCAN's, whose gap is 6.32 eV with the supercell's settings. Unless it is said below, a deep level stays put while those edges move, so its depth changes by that edge's shift.", "The formation energies and levels are from single points in our DFT code with r²SCAN, at the same k-point, on the structures that VASP relaxed: the perfect cell's and the defect's at charges of 0, −1, −2, −3 and −4, and also as the trapped hole distorts it. The elements' energies are our DFT code's too, as the chemical potentials are. The structures, the spins, the orbitals that decide which states count and the relaxation that follows a capture are VASP's. So are r²SCAN's own gap and band edges above, and the energy by which the perfect crystal traps a carrier, which therefore compares only roughly with the energies here.", "The level (0/−4) takes more than one electron at once (negative U), and there the charge −1 lies 1.28 eV higher, −2 lies 2.83 eV higher and −3 lies 0.34 eV higher.", "At a charge of 0, it has 6 O at 2.23 to 2.27 Å, where Ca had 6 O at 2.43 Å. At a charge of −4, it has 5 O at 2.18 to 2.30 Å and 1 P at 2.55 Å, where Ca had 6 O at 2.43 Å (of which 1 O is now 2.86 Å away), and one P atom has moved 0.8 Å towards the defect's site. At a charge of +1 the defect has the localised hole. It is shared by two O, which close from 2.53 to 2.33 Å and hold 49% and 37% of its orbital.", "A hole traps itself beside it by 0.80 eV, and in the perfect crystal by 0.99 eV, both by VASP, so the defect hardly binds it, and the energy and levels at a charge of +1 aren't counted.", "These numbers aren't settled, and are only for information. With the Fermi level at the valence-band top, the formation energy came out at 0.26 eV at a charge of +1. A localised carrier's energy is from an orbital of the distorted cell without it, and moves with its band edge from r²SCAN to HSE06. Counted from the valence-band top, the runs put the level (+1/0) at 0.81 eV.", "With the Fermi level at the valence-band top, the formation energy is 8.87 eV at a charge of −1 and 16.94 eV at −2. By these runs those charges are never stable.", "O₂ is taken as no richer than at 1000 K and 1 bar, and all else is at 0 K. With the Fermi level near enough to the conduction-band bottom its energy may be below zero, and if so it would form until it had pushed the Fermi level back.", "The size correction reaches 1.5 eV, so the energy at a charge of −4 is less sure. By this method, but for the move of the conduction-band bottom to HSE06's, the last electron at a charge of −4 is bound hardly more deeply, if at all, than one that traps itself in the perfect crystal, which gains 0.55 eV with its self-interaction avoided. So it may belong or pass to the host, and that charge may not be stable. An electron that might trap itself beside it wasn't sought. This Mg has its usual valence at a charge of 0, so at −4 the last electrons may be trapped on the host's atoms beside it. Only the nearest neighbours are listed, so longer bonds may be left out. HSE06 often makes so wide a gap too narrow, by a few tenths of an eV or, in the widest, by over 2 eV, so levels may lie further from one edge or both than is given, and one just inside the true gap may be missed. The edges' error also passes into the formation energies of charged states, and of those with a shallow or localised carrier.", "At one or more charges, the potentials at the distant atoms, on which the correction for the supercell's size is aligned, disagree among themselves. So that correction is unusually uncertain there, and the values that it's likeliest to spoil aren't given.", "The remaining notes are on the crystal's structure and ground state.", "The crystal lies 15 meV per atom above another structure of this formula, one from the Materials Project in space group R3."]}, "run_times": {"this_property": ["Our DFT code, r²SCAN single point (13 atoms, 108 k-points): 6 s on 4 vCPUs (Intel Xeon).", "Our DFT code, HSE06 single point with band energies (13 atoms, 36 k-points, bands at 1 k-point): 14 s on 16 vCPUs (AMD EPYC).", "Our DFT code, r²SCAN single point with band energies (13 atoms, 196 k-points, bands at 4 k-points): 7 s on 4 vCPUs (Intel Xeon).", "Our DFT code, r²SCAN DFPT Γ-point phonons, permittivity and Born charges with their ground state (13 atoms, 108 k-points, further k-points of its own for the field's response): 18 s on 16 vCPUs (AMD EPYC).", "pydefect, finite-size charge corrections, 33 runs: 2 to 5 s each on 4 vCPUs, summing to 80 s.", "Our DFT code, r²SCAN single point, 7 runs (78 atoms, 1 k-point): from 40 s to 97 s (spin-polarised, charged cell) on 4 vCPUs (Intel Xeon), summing to 7.0 min.", "Our DFT code, r²SCAN single point with band energies (13 atoms, 196 k-points, bands at 16 k-points): 20 s on 4 vCPUs (Intel Xeon).", "Its runs, timed or not, include those on the perfect crystal, and any on an element, but not those behind its hull of competing phases."]}}